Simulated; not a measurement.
{"formula": "CoSi2", "space_group": "Fm-3m", "property": "vacancy", "of": {"defect": "Si vacancy", "charge": 0}, "method": {"name": "r²SCAN supercell, relaxed in a fixed cell", "program": "dft", "known_error": "In 25 pure metals the vacancy's energy was 0.3 eV from the measured one on average and up to 1.1 eV off; no alloy or metallic compound was checked, and of magnetic compounds only two oxides, whose O vacancies were 0.3 and 0.9 eV too high."}, "notes": ["It is in a supercell of 60 atoms that repeats every 9.9 Å.", "In the compound the chemical potential of Si is at most its element's, and wherever it is lower, the vacancy costs less by as much."], "values": {"formation_energy_with_its_atom_put_in_its_element_eV": 2.35, "the_same_with_no_atom_moved_eV": 2.7, "element_as": "Si (space group Fd-3m)", "change_of_net_moment_muB": 0.0}, "structure": {"cell": {"a": 5.315}, "sites": [["Co", "4a", 0, 0, 0], ["Si", "8c", 0.25, 0.25, 0.25]], "relaxed_in": "r²SCAN", "starting_structure": "a measured one from the Crystallography Open Database"}, "ground_state": {"method": "r²SCAN", "program": "dft", "energy_above_hull_meV_per_atom": 0, "magnetic_order": "none"}, "notes_on_the_results": {"notes": ["Relaxing moves the nearest atoms: 4 Co by 0.15 Å inwards on average; 6 Si by 0.05 Å outwards on average.", "A learned potential (PET-OMat) gave DFT its first guess, and found no other low minimum by pushing the atoms around this vacancy."]}, "run_times": {"this_property": ["The learned potential PET-OMat, relaxations of a supercell with a vacancy (59 atoms, 1 defect position): 25 s on 16 vCPUs (AMD EPYC).", "r²SCAN relaxation in a fixed cell, 2 runs (3×3×3 k-mesh): 88 s (60 atoms, 4 steps) and 4.3 min (59 atoms, 5 steps) on 16 vCPUs (AMD EPYC).", "r²SCAN single point, 4 runs (59 atoms): from 25 s (3×3×3 k-mesh) to 2.8 min (3×3×3 k-mesh, spin-polarised) on 16 vCPUs (AMD EPYC), summing to 6.6 min.", "r²SCAN single point, 2 runs (3 atoms): 2 s (540 k-points) and 7 s (3,840 k-points) on 4 vCPUs (AMD EPYC).", "Together these used 3.4 vCPU-hours.", "Its runs, timed or not, include those on the perfect crystal, but not any shared ones behind its element's energy."]}}